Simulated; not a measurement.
{"formula": "Li2MgGeO4", "space_group": "Pmn2_1", "property": "relaxed structure and formation energy", "method": {"name": "r²SCAN", "program": "dft", "known_error": "On oxides and halides in our tests, it missed measured formation enthalpies by 0.07 eV per atom and volumes by 1% on average. Its competing phases and elements may have used any of our builds. Put on one zero, their energies agreed within 0.13 meV per atom in nine of ten, but about one magnetic run in fifty ended in another state."}, "notes": ["A learned potential took the relaxation's first steps, and DFT finished it. No distortion of lower symmetry was looked for, except any that an order of spins or orbitals brings, so the crystal may be unstable against one.", "The hull is built from a list of measured and predicted phases of these elements, in the same method. Most of those were relaxed by a learned potential and then loosely by DFT, which in a few left the potential's cell as it was.", "A label such as O1 counts that element's sites, in the structure's order.", "The formation energy is relative to bcc Li, hcp Mg, diamond Ge and O₂ molecules.", "The relaxed crystal is itself among the listed phases, one from the Materials Project.", "The gap in r²SCAN is typically 20 to 30% too narrow, by our tests."], "structure": {"cell": {"a": 6.305, "b": 5.464, "c": 4.982}, "sites": [["Li", "4b", 0.2491, 0.1672, 0], ["Mg", "2a", 0, 0.332, 0.4996], ["Ge", "2a", 0, 0.6736, 0.0073], ["O", "2a", 0, 0.3666, 0.8953], ["O", "2a", 0, 0.6695, 0.3609], ["O", "4b", 0.2307, 0.8238, 0.8951]], "relaxed_in": "r²SCAN", "before_relaxation": {"source": "a calculated one from the Materials Project", "space_group": "Pmn2_1", "cell": {"a": 6.286, "b": 5.465, "c": 4.979}, "sites": [["Li", "4b", 0.2491, 0.1675, 0], ["Mg", "2a", 0, 0.3338, 0.4994], ["Ge", "2a", 0, 0.6753, 0.0062], ["O", "2a", 0, 0.3671, 0.8949], ["O", "2a", 0, 0.6706, 0.3607], ["O", "4b", 0.2317, 0.825, 0.8931]]}}, "values": {"formation_energy_eV_per_atom": -2.357, "energy_above_hull_meV_per_atom": 0, "cohesive_energy_eV_per_atom": 4.87, "band_gap_eV": 4.72, "gap_is_direct": false, "least_direct_gap_eV": 4.76, "density_g_per_cm3": 3.38, "volume_Å3_per_atom": 10.73, "magnetic_order": "none", "dimensions_of_bonding": 3, "is_polar": true, "nearest_neighbours_Å": {"Ge–O": 1.76, "Li–O": 1.94, "Mg–O": 1.97}, "neighbours": {"Li": "4 O at 1.94 to 1.98 Å [LiO₄ tetrahedron, angles 107 to 114°]", "Mg": "4 O (3 at 1.97 and 1 at 1.98 Å) [MgO₄ tetrahedron, angles 105 to 119°]", "Ge": "4 O (3 at 1.76 and 1 at 1.77 Å) [GeO₄ tetrahedron]", "O1": "1 Ge at 1.77 Å, 1 Mg at 1.98 Å and 2 Li at 1.98 Å", "O2": "1 Ge at 1.76 Å, 2 Li at 1.94 Å and 1 Mg at 1.97 Å", "O3": "1 Ge at 1.76 Å, 2 Li at 1.95 and 1.97 Å and 1 Mg at 1.97 Å"}, "shortest_distances_of_other_pairs_Å": {"Li–Ge": 3.05, "Li–Mg": 3.08, "Mg–Ge": 3.08, "Li–Li": 3.09}, "lowest_mixture_of_other_formulas": [{"formula": "Li2GeO3", "space_group": "C2/c", "share_of_atoms": 0.75, "formation_energy_eV_per_atom": -2.133, "structure_is_by_analogy": true}, {"formula": "MgO", "space_group": "Fm-3m", "share_of_atoms": 0.25, "formation_energy_eV_per_atom": -2.973, "structure_is_from": "the Materials Project"}], "energy_above_that_mixture_meV_per_atom": -14}, "measured": ["Measured: band gap 5.47 eV (orthorhombic Pmn2_1, powder, 300 K, diffuse reflectance spectroscopy)."], "notes_on_the_results": {"notes": ["Through its 4 O, Li shares corners with 4 Li (Li–O–Li 104 to 109°), 4 Mg and 4 Ge. Through its 4 O, Mg shares corners with 8 Li and 4 Ge. Through its 4 O, Ge shares corners with 8 Li and 4 Mg.", "The Li₂GeO₃ in the mixture lies 5 meV per atom below a measured form, which is in space group Cmc2_1 (COD 8103600).", "Another structure of this formula, one from the Materials Project in space group Pna2_1, lies 6 meV per atom above the crystal.", "No moments survive from a start with parallel spins.", "The band gap is indirect, from the zone-boundary point k = (0, 0.5, 0) to Γ. The least direct gap lies at Γ. Here k is in the reciprocal axes of the conventional cell."]}, "run_times": {"relaxation_and_ground_state": ["The learned potential PET-MAD, first guess at the structure, which DFT may not use (16 atoms): 11 s on 4 vCPUs (AMD EPYC).", "r²SCAN single point, 2 runs (16 atoms): 18 s (54 k-points, spin-polarised) and 43 s (240 k-points) on 4 vCPUs (Intel Xeon Platinum 8259CL).", "r²SCAN relaxation (16 atoms, 54 k-points, 5 steps): 9 s on 4 vCPUs (Intel Xeon 6975P-C).", "r²SCAN single point with band energies, 3 runs (16 atoms, 54 k-points): from 7 s (bands at 15 k-points) to 34 s (bands at 93 k-points) on 4 vCPUs, summing to 54 s.", "Together these used 9.0 vCPU-minutes."]}}